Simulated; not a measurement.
{"formula": "Ag2MgGeTe4", "space_group": "I-42m", "property": "Seebeck coefficient against doping and temperature", "of": {"carriers": "holes"}, "method": {"name": "Boltzmann equation at a constant relaxation time, on r²SCAN's bands with spin–orbit coupling and without rVV10", "program": "The DFT code and BoltzTraP2 26.3.1", "known_error": "In our tests on 18 doped crystals with gaps under 1 eV in r²SCAN, it missed 76 measured coefficients by 24 μV/K in the median, and nine in ten by under 100."}, "notes": ["BoltzTraP2 interpolated the bands from 134 k-points that symmetry leaves distinct, and misses further points near the edges by about 1 meV.", "The undoped values hang on the gap, and the coefficient above all on the assumption that electrons and holes have the same relaxation time. At 300 K they hold only for a perfect crystal, since a real one's defects can outnumber so few carriers.", "Each mass is that of one parabolic band with as many holes and the same conductivity or Seebeck coefficient. Those are of the holes alone, and count the undoped crystal's own among them.", "The values without an axis are for grains of all orientations side by side.", "While one sign of carrier conducts, the coefficient depends on how the relaxation time changes with energy, and not on its length. The second set of values has scattering in proportion to the density of states, which in doped crystals missed measurements by more, nearly always falling short, and sometimes had the wrong sign.", "Doping only moves the Fermi level in the static crystal's bands, which is crude at 10²¹ per cm³. Phonon drag and polarons are left out, and whether the crystal can be so doped or so heated isn't calculated.", "The remaining notes are on the crystal's structure and ground state.", "The ground state's two gaps alone don't show whether spin–orbit coupling has inverted the bands.", "r²SCAN+rVV10 puts Cu's and Ag's filled d levels too high, so such a compound's gap is typically 0.6 to 1.1 eV too narrow, and can close.", "With spin–orbit coupling a gap in r²SCAN+rVV10 is usually too narrow, unless the bands are inverted, so it needn't be nearer the real one than the gap without."], "caution": "Some of these results are doubtful; see the notes after them.", "values": {"net_doping_per_cm3": [1e+18, 1e+19, 1e+20, 1e+21], "seebeck_coefficient_microvolt_per_K": {"300 K": [372, 219, 107, 42], "600 K": [-30, 277, 186, 83], "900 K": [-25, 73, 234, 117]}, "seebeck_coefficient_with_scattering_by_density_of_states_microvolt_per_K": {"300 K": [179, 85, 51, -6], "600 K": [-170, -35, 84, 4], "900 K": [-106, -99, 57, 23]}, "seebeck_coefficient_by_axis_microvolt_per_K": {"a": {"300 K": [359, 209, 107, 45], "600 K": [-53, 269, 187, 90], "900 K": [-56, 45, 236, 125]}, "c": {"300 K": [410, 243, 107, 35], "600 K": [29, 296, 182, 68], "900 K": [66, 149, 228, 97]}}, "conductivity_over_relaxation_time_1e18_per_ohm_m_s": {"300 K": [0.063, 0.54, 4.4, 35], "600 K": [0.29, 0.52, 4.2, 34], "900 K": [1.2, 1.3, 4.0, 31]}, "conductivity_over_relaxation_time_by_axis_1e18_per_ohm_m_s": {"a": {"300 K": [0.07, 0.57, 4.4, 37], "600 K": [0.31, 0.54, 4.3, 36], "900 K": [1.4, 1.4, 4.2, 34]}, "c": {"300 K": [0.049, 0.47, 4.3, 31], "600 K": [0.25, 0.48, 4.1, 29], "900 K": [0.95, 1.0, 3.7, 26]}}, "undoped_seebeck_coefficient_microvolt_per_K": {"300 K": -235, "600 K": -103, "900 K": -36}, "undoped_seebeck_coefficient_with_scattering_by_density_of_states_microvolt_per_K": {"300 K": -321, "600 K": -167, "900 K": -106}, "undoped_seebeck_coefficient_by_axis_microvolt_per_K": {"a": {"300 K": -229, "600 K": -125, "900 K": -67}, "c": {"300 K": -250, "600 K": -44, "900 K": 56}}, "undoped_conductivity_over_relaxation_time_1e18_per_ohm_m_s": {"300 K": 0.016, "600 K": 0.31, "900 K": 1.2}, "undoped_conductivity_over_relaxation_time_by_axis_1e18_per_ohm_m_s": {"a": {"300 K": 0.017, "600 K": 0.33, "900 K": 1.4}, "c": {"300 K": 0.014, "600 K": 0.25, "900 K": 0.95}}, "undoped_carriers_of_each_sign_per_cm3": {"300 K": 4.9e+16, "600 K": 2.2e+18, "900 K": 1.3e+19}, "fermi_level_below_the_valence_band_top_eV": {"300 K": [-0.04, 0.03, 0.13, 0.38], "600 K": [-0.12, -0.04, 0.1, 0.36], "900 K": [-0.12, -0.1, 0.05, 0.33]}, "conductivity_mass_in_electron_masses": {"300 K": [0.45, 0.53, 0.64, 0.8], "600 K": [0.61, 0.62, 0.67, 0.83], "900 K": [0.7, 0.7, 0.73, 0.9]}, "seebeck_mass_in_electron_masses": {"300 K": [0.42, 0.53, 0.84, 1.4], "600 K": [0.75, 0.77, 0.92, 1.5], "900 K": [0.97, 0.98, 1.1, 1.5]}, "highest_power_factor_over_relaxation_time_1e10_W_per_m_K2_s": {"300 K": 6.3, "600 K": 23, "900 K": 43}, "doping_at_that_power_factor_per_cm3": {"300 K": 1e+21, "600 K": 1e+21, "900 K": 1e+21}, "seebeck_coefficient_at_that_power_factor_microvolt_per_K": {"300 K": 42, "600 K": 83, "900 K": 117}, "with_a_coefficient_of_at_least_100_microvolt_per_K": {"highest_power_factor_over_relaxation_time_1e10_W_per_m_K2_s": {"300 K": 5.1, "600 K": 20}, "doping_at_that_power_factor_per_cm3": {"300 K": 1e+20, "600 K": 5e+20}, "seebeck_coefficient_at_that_power_factor_microvolt_per_K": {"300 K": 100, "600 K": 100}}, "gap_of_these_bands_eV": 0.18}, "structure": {"cell": {"a": 6.314, "c": 12.623}, "sites": [["Ag", "4d", 0, 0.5, 0.25], ["Mg", "2a", 0, 0, 0], ["Ge", "2b", 0, 0, 0.5], ["Te", "8i", 0.2353, 0.2353, 0.3769]], "relaxed_in": "r²SCAN+rVV10", "starting_structure": "a calculated one, made by putting other elements into a structure from the Materials Project or the Crystallography Open Database and relaxing it with the learned potential PET-OMat"}, "ground_state": {"method": "r²SCAN+rVV10", "program": "dft", "energy_above_hull_meV_per_atom": 37, "magnetic_order": "none"}, "notes_on_the_results": {"notes": ["The undoped crystal's own electrons and holes change the coefficient by 10 μV/K or more up to 10¹⁸ per cm³ at 300 K, up to 10¹⁹ at 600 K and up to 10²⁰ at 900 K, and the second set's often at heavier doping and lower temperature too. Those values, of which some even have their sign reversed, hang on the gap, and on giving electrons and holes the same relaxation time. r²SCAN usually makes a gap too narrow. HSE06 gives these bands a gap of 0.60 eV.", "The bands have a gap of 0.18 eV, against a gap of 0.37 eV without spin–orbit coupling.", "Within 0.3 eV of their top, the valence bands have maxima at Γ (one valley) and at Γ (one valley, 0.12 eV lower).", "The highest power factor is sought among the dopings of 10¹⁷ to 10²¹ per cm³ that give the coefficient the carriers' own sign, and leave the Fermi level within 0.5 eV of the gap. At 300, 600 and 900 K it is still rising at one of those limits. At 300 and 600 K its coefficient is under 100 μV/K in size, so the carriers' own conduction of heat would leave a poor thermoelectric."]}, "run_times": {"this_property": ["r²SCAN single point, 2 runs (8 atoms): 5 s (36 k-points) and 12 s (147 k-points) on 4 vCPUs.", "r²SCAN single point with band energies, 3 runs (8 atoms, 5×5×5 k-mesh): from 13 s (bands at 3 k-points) to 15 s (bands at 61 k-points) on 4 vCPUs, summing to 42 s.", "r²SCAN+SOC single point with band energies, 4 runs (8 atoms, 75 k-points): from 15 s (bands at 18 k-points) to 44 s (bands at 87 k-points) on 16 vCPUs (AMD EPYC), summing to 1.8 min.", "BoltzTraP2, band interpolation and Boltzmann transport (8 atoms, 8 bands, 134 irreducible k-points): 8 s on 4 vCPUs (AMD EPYC).", "BoltzTraP2, band interpolation and search for valleys (8 atoms, 8 bands, 134 irreducible k-points): 8 s on 4 vCPUs (AMD EPYC).", "Together these used 33 vCPU-minutes."]}}